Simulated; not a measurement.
{"formula": "Rb2PbSnSb2", "space_group": "P3m1", "property": "spin–orbit splittings at the band edges", "method": {"name": "r²SCAN with spin–orbit coupling", "program": "dft", "known_error": "In our tests on 11 semiconductors with no atom heavier than tellurium, r²SCAN's split-off energies were typically 5% under the measured ones (in Carrier and Wei, arXiv:cond-mat/0403409), while its gaps are usually too narrow, and its spin splittings have had only one test against measurement (Sakano et al., arXiv:1205.3005)."}, "notes": ["The bands, and so the gap, were made self-consistent with spin–orbit coupling, with no atom moved.", "Coordinates of k are in the reciprocal axes of the conventional cell.", "The remaining notes are on the crystal's structure and ground state.", "The ground state's two gaps alone don't show whether spin–orbit coupling has inverted the bands.", "Without spin–orbit coupling, the gap in r²SCAN+rVV10 of a compound of Pb, Bi or Po can be far wider than the real one, as it is in PbTe and Bi₂Te₃.", "With spin–orbit coupling a gap in r²SCAN+rVV10 is usually too narrow, unless the bands are inverted, so it needn't be nearer the real one than the gap without."], "caution": "Some of these results are doubtful; see the notes after them.", "structure": {"cell": {"a": 4.487, "c": 13.391}, "sites": [["Rb", "1a", 0, 0, 0], ["Rb", "1b", "1/3", "2/3", 0.4993], ["Pb", "1c", "2/3", "1/3", 0.7028], ["Sn", "1c", "2/3", "1/3", 0.2067], ["Sb", "1a", 0, 0, 0.3102], ["Sb", "1b", "1/3", "2/3", 0.8119]], "relaxed_in": "r²SCAN+rVV10", "starting_structure": "a calculated one from the Open Quantum Materials Database"}, "values": {"r²SCAN_gap_without_the_coupling_eV": 0.45, "r²SCAN_gap_with_the_coupling_eV": 0.25, "valence_top_at": "near k = (0.03, 0.03, 0)", "conduction_bottom_at": "near k = (0.02, 0.01, 0)", "valence_spin_splitting_meV": 170, "conduction_spin_splitting_meV": 160, "conduction_spin_splitting_coefficient_α_eV_Å": 1.9}, "ground_state": {"method": "r²SCAN+rVV10", "program": "dft", "energy_above_hull_meV_per_atom": 5, "magnetic_order": "none"}, "notes_on_the_results": {"notes": ["In so narrow a gap the coupling may have inverted the bands, which this calculation doesn't check.", "Without the coupling, neither edge is a threefold level that lies clear of the other bands, so no split-off energy is given.", "Spins at the valence edge: the band's two branches lie 170 meV apart. The edge lies 0.088 Å⁻¹ from Γ, where time reversal makes them meet, and 287 meV higher than the band there. That is more than the splitting, so the edge has been moved by something else, and no linear coefficient describes it.", "Spins at the conduction edge: the band's two branches lie 164 meV apart. The edge lies 0.045 Å⁻¹ from Γ, where time reversal makes them meet, and 49 meV lower than the band there. Near Γ they part by 2αk, with a linear coefficient α of 1.95 eV Å across [0 0 1] and next to nothing along it. The spins circle round the point at right angles to k, in Rashba's pattern. Their component along any one axis makes up at most 50% of their squared length, with each direction of k weighted by its splitting squared. Rashba's pattern makes up 100% of the spins' squared length, with the same weights."]}, "run_times": {"this_property": ["r²SCAN single point, 2 runs (6 atoms): 4 s (50 k-points) and 6 s (225 k-points) on 4 vCPUs (AMD EPYC).", "r²SCAN single point with band energies, 4 runs (6 atoms, 144 k-points): from 6 s (bands at 19 k-points) to 25 s (bands at 70 k-points) on 4 vCPUs, summing to 45 s.", "r²SCAN+SOC single point with band energies (6 atoms, 72 k-points, with a search for the band edges over many further k-points): 24 s on 16 vCPUs (Intel Xeon).", "Together these used 10 vCPU-minutes."]}}